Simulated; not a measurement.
{"material": "amorphous Sn₇₆Zn₁₄In₁₀ oxide", "nominal_atomic_percent": {"In": 3.56, "O": 64.41, "Sn": 27.05, "Zn": 4.98}, "how_its_cells_were_made": "The learned potential PET-MAD-S 1.6 cooled 6 melts of about 101 atoms (starting temperature 3400 to 3800 K) at 74 to 84 K/ps, with its pressure corrected to DFT's, to 45% of their starting temperature, and then to 300 K in a few ps. VASP, in r²SCAN+rVV10 without spin, then relaxed each glass's atoms and volume at 0 K. Springs kept the hot anions from pairing. So fast a quench leaves more disorder than a real glass has, and the composition may really crystallise or unmix.", "cell": "Number 2 of 6. One cell's values scatter about the glass's.", "atoms_in_the_cell": {"In": 4, "O": 65, "Sn": 27, "Zn": 5}, "structure": {"method": "A learned potential's quench, last relaxed in r²SCAN+rVV10 by our DFT code.", "cubic_cell_side_angstrom": 10.784, "positions_angstrom": {"In": [[2.06, 4.26, 4.35], [2.14, 6.03, 1.31], [1.78, 9.18, 0.69], [8.71, 7.78, 1.14]], "O": [[8.09, 9.24, 2.66], [8.25, 10.69, 8.14], [10.19, 4.29, 8.73], [3.08, 5.7, 3.19], [4.43, 3.46, 1.52], [4.29, 6.45, 8.6], [5.77, 10.02, 9.24], [6.5, 0.5, 6.4], [0.68, 10.29, 4.5], [1.9, 8.53, 8.42], [10.6, 8.0, 3.55], [10.04, 9.5, 6.7], [4.69, 1.36, 10.59], [2.04, 7.99, 5.57], [3.99, 3.79, 7.2], [6.34, 9.13, 5.12], [6.42, 4.31, 3.22], [1.85, 0.01, 1.98], [0.92, 7.35, 0.12], [3.5, 1.07, 5.45], [5.35, 10.03, 1.75], [8.63, 6.09, 2.39], [9.69, 3.56, 0.92], [4.89, 4.24, 9.67], [1.85, 5.79, 7.76], [6.62, 6.04, 5.6], [9.75, 0.95, 2.09], [3.99, 6.37, 5.69], [6.7, 3.16, 6.07], [10.59, 9.93, 9.37], [2.31, 0.13, 10.2], [2.87, 8.01, 2.13], [7.17, 5.43, 8.45], [7.9, 10.52, 0.19], [6.62, 7.67, 0.14], [2.11, 2.92, 8.88], [7.37, 8.21, 7.64], [10.18, 1.66, 9.61], [4.44, 6.25, 0.66], [1.36, 0.68, 7.24], [9.03, 3.15, 3.62], [9.23, 2.05, 6.79], [7.0, 2.17, 1.51], [4.17, 3.66, 4.54], [10.38, 9.37, 1.26], [1.3, 2.4, 0.89], [3.68, 8.71, 10.5], [5.33, 7.29, 3.07], [3.85, 1.26, 2.77], [4.26, 0.96, 7.93], [1.41, 3.49, 6.18], [9.04, 7.69, 9.91], [1.87, 4.82, 10.48], [3.71, 9.56, 4.23], [8.75, 0.09, 4.74], [7.06, 2.5, 9.19], [4.14, 9.14, 7.21], [6.92, 4.68, 0.42], [6.54, 1.21, 3.81], [9.0, 4.77, 6.47], [0.71, 4.7, 2.65], [10.28, 6.97, 7.43], [0.43, 5.87, 5.15], [1.4, 2.25, 3.75], [8.67, 7.72, 5.34]], "Sn": [[9.82, 0.2, 0.13], [4.89, 8.2, 1.22], [0.45, 3.36, 10.11], [7.98, 9.59, 6.26], [3.72, 10.07, 9.03], [10.77, 2.75, 2.47], [2.71, 2.1, 7.09], [8.05, 2.01, 5.13], [3.08, 7.39, 7.25], [5.3, 4.62, 5.9], [8.04, 4.15, 2.01], [5.9, 6.0, 9.9], [6.39, 0.87, 8.36], [3.14, 4.69, 8.88], [7.04, 0.13, 2.02], [2.35, 0.38, 3.9], [10.27, 0.51, 7.76], [4.84, 10.31, 5.72], [5.23, 2.62, 3.19], [9.98, 9.96, 3.24], [0.17, 4.92, 6.95], [3.03, 1.35, 0.9], [8.05, 6.48, 6.96], [0.04, 7.99, 5.57], [0.1, 7.93, 9.14], [3.44, 7.54, 4.06], [5.83, 2.95, 0.02]], "Zn": [[7.49, 9.0, 9.44], [6.9, 7.47, 4.23], [4.97, 5.34, 2.32], [8.29, 3.59, 7.99], [10.24, 6.01, 3.45]]}}, "density": {"method": "The volume that VASP's r²SCAN+rVV10 gave after the learned potential's quench.", "known_error": "It was 4% from the measured density (root mean square) in 45 oxide glasses and dense films.", "g_per_cm3": 6.66}, "thermal_conductivity": {"method": "Calculated by the harmonic theory of Allen and Feldman, in r²SCAN+rVV10 without spin, by our plane-wave PAW DFT code. That relaxed the cell's atoms again at its volume, to 0.003 eV/Å, and found its force constants by perturbation theory, at 500 eV and Γ. They were interpolated to 4×4×4 wavevectors, with the long-ranged forces of the Born charges. A mode's diffusivity sums its couplings to the others by the heat flux, and we gave that sum's delta function a Gaussian's standard deviation of 1.1 meV, which is four spacings of the lower half of the modes. The modes have Bose–Einstein statistics, and the structure is frozen at every temperature. Anharmonicity, the long free paths of sound waves, any electrons' heat and a film's interfaces are left out.", "known_error": "It usually reads low, and it failed its check on films. For about 55 bulk oxide glasses at room temperature, it gave a median 0.8 of the measured value, and 0.65 to 1.1 for eight in ten. About a quarter of those were measured as diffusivities, which we multiplied by our own heat capacities. For 19 oxide and nitride films the median was 0.8 too, but that range was 0.5 to 1.6, and it predicted the changes between one laboratory's films no better than assuming none. In–Zn and In–Ga–Zn oxides read 0.45 to 0.75, and no oxide of Hf or Zr could be checked. Other temperatures are nearly unchecked, and the cold values can be much lower still, as Si₃N₄'s was at 100 K.", "at_300_k_w_per_m_k": 0.815, "along_x_y_and_z_at_300_k_w_per_m_k": [0.809, 0.79, 0.846], "by_temperature_w_per_m_k": {"100 K": 0.433, "150 K": 0.582, "200 K": 0.688, "250 K": 0.762, "300 K": 0.815, "400 K": 0.88, "500 K": 0.915, "600 K": 0.937}}, "dielectric_response": {"method": "Perturbation theory in r²SCAN+rVV10 by our DFT code, on a shifted 2×2×2 mesh, with the ions' part from the harmonic modes at Γ. One soft mode can dominate that part in a cell.", "known_error": "These weren't themselves checked against measurements. In 356 oxide cells both constants were a median 2% above those of a method in VASP, whose static constant erred by about 25% against measured oxides. That one was 1.6 to 1.8 times too high for five of nine films with much La or Zr, and only 0.4 to 0.6 of the four highest measured constants, those of Nb₂O₅, SrTa₂O₆, LaLuO₃ and a bismuth borate.", "electronic_dielectric_constant": 4.38, "static_dielectric_constant": 16.2, "mean_born_charges_e": {"In": 3.38, "O": -2.1, "Sn": 4.12, "Zn": 2.31}}, "run_times": ["r²SCAN+rVV10 relaxation, perturbation theory with a field and Allen–Feldman sums in our DFT code (101 atoms): 671 s on 16 vCPUs (AMD EPYC)."]}